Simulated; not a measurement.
{"formula": "Al2SiS", "space_group": "I-42d", "property": "band gap under pressure", "method": {"name": "r²SCAN, from cells of slightly less and more volume with the shape and atoms relaxed, at 0 K", "program": "dft", "known_error": "In our tests of r²SCAN on nine mostly stiff crystals without moments, the gap's dE/d ln V was on average 1.0 eV from the measured one and its dE/dP 7 meV per GPa, though a soft crystal's error per GPa can be many times that."}, "notes": ["The remaining notes are on the crystal's structure and ground state.", "The gap in r²SCAN is typically 20 to 30% too narrow, by our tests."], "caution": "Some of these results are doubtful; see the notes after them.", "values": {"gap_slope_with_pressure_meV_per_GPa": -29.3, "gap_slope_with_log_volume_eV": 2.1, "least_direct_gap_slope_with_log_volume_eV": 0.93, "hydrostatic_bulk_modulus_GPa": 71.6}, "structure": {"cell": {"a": 5.545, "c": 11.265}, "sites": [["Al", "8d", 0.2469, 0.25, 0.125], ["Si", "4a", 0, 0, 0], ["S", "4b", 0, 0, 0.5]], "relaxed_in": "r²SCAN", "starting_structure": "a calculated one from the Alexandria database"}, "ground_state": {"method": "r²SCAN", "program": "dft", "energy_above_hull_meV_per_atom": 77, "band_gap_eV": 1.42, "magnetic_order": "none"}, "notes_on_the_results": {"notes": ["With 2% less and more volume (steps of 0.02 in ln V), and the shape and atoms relaxed, the pressure changes by +1.49 and −1.37 GPa, which is a bulk modulus of 71.6 GPa. Each 1% of volume changes a by 0.34% and c by 0.32%.", "The r²SCAN gap changes by −43 meV when squeezed and by +41 meV when stretched, so dE/d ln V is 2.10 eV and dE/dP is −29.3 meV per GPa.", "The least direct gap changes by −19 meV when squeezed and by +18 meV when stretched, so its dE/d ln V is 0.93 eV and its dE/dP is −12.9 meV per GPa.", "A slope of under 1 eV in the volume is within the method's error, so even its sign is unsure."]}, "run_times": {"this_property": ["r²SCAN relaxation in a fixed cell, 5 runs (8 atoms, 245 k-points): from 9 s (1 step) to 15 s (3 steps) on 4 vCPUs (AMD EPYC), summing to 58 s.", "r²SCAN single point with band energies, 3 runs (8 atoms, 75 k-points, bands at 44 k-points): 8 to 9 s each on 4 vCPUs (AMD EPYC), summing to 26 s.", "Together these used 5.6 vCPU-minutes."]}}